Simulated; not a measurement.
{"formula": "Rb2PbCl4", "space_group": "Pbam", "property": "spin–orbit splittings at the band edges", "method": {"name": "r²SCAN with spin–orbit coupling", "program": "dft", "known_error": "In our tests on 11 semiconductors with no atom heavier than tellurium, r²SCAN's split-off energies were typically 5% under the measured ones (in Carrier and Wei, arXiv:cond-mat/0403409), while its gaps are usually too narrow, and its spin splittings have had only one test against measurement (Sakano et al., arXiv:1205.3005)."}, "notes": ["The bands, and so the gap, were made self-consistent with spin–orbit coupling, with no atom moved.", "The crystal has an inversion, which with time reversal keeps every level twofold, so no band's spins are split.", "The ground state's gap with the coupling is from another run, whose band edges were sought in another way.", "Coordinates of k are in the reciprocal axes of the conventional cell.", "The remaining notes are on the crystal's structure and ground state.", "Without spin–orbit coupling, the gap in r²SCAN+rVV10 of a halide of Tl or Pb is typically about 10% too narrow.", "With spin–orbit coupling a gap in r²SCAN+rVV10 is usually too narrow, so it needn't be nearer the real one than the gap without."], "values": {"r²SCAN_gap_without_the_coupling_eV": 3.65, "r²SCAN_gap_with_the_coupling_eV": 3.16, "valence_top_at": "zone-boundary point k = (0, 0, 0.5)", "conduction_bottom_at": "Γ", "valence_spin_splitting_meV": 0, "valence_spin_splitting_coefficient_α_eV_Å": 0, "conduction_spin_splitting_meV": 0, "conduction_spin_splitting_coefficient_α_eV_Å": 0}, "structure": {"cell": {"a": 8.088, "b": 12.731, "c": 4.514}, "sites": [["Rb", "4g", 0.0803, 0.3191, 0], ["Pb", "2b", 0, 0, 0.5], ["Cl", "4g", 0.2207, 0.0525, 0], ["Cl", "4h", 0.1393, 0.7951, 0.5]], "relaxed_in": "r²SCAN+rVV10", "starting_structure": "a calculated one from the Alexandria database"}, "ground_state": {"method": "r²SCAN+rVV10", "program": "dft", "energy_above_hull_meV_per_atom": 18, "magnetic_order": "none"}, "notes_on_the_results": {"notes": ["Without the coupling, neither edge is a threefold level that lies clear of the other bands, so no split-off energy is given."]}, "run_times": {"this_property": ["r²SCAN single point, 2 runs (14 atoms): 8 s (24 k-points) and 14 s (96 k-points) on 4 vCPUs (AMD EPYC).", "r²SCAN single point with band energies (14 atoms, 24 k-points, bands at 45 k-points): 13 s on 16 vCPUs (Intel Xeon).", "r²SCAN single point with band energies (14 atoms, 24 k-points, bands at 22 k-points): 43 s on 4 vCPUs (Intel Xeon).", "r²SCAN+SOC single point with band energies (14 atoms, 24 k-points, with a search for the band edges over many further k-points): 11 s on 16 vCPUs (Intel Xeon).", "Together these used 11 vCPU-minutes."]}}